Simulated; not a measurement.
{"formula": "Nb4Ru7Ge6", "space_group": "Im-3m", "property": "plasma frequency and Fermi velocity", "method": {"name": "r²SCAN", "program": "The DFT code and BoltzTraP2 26.3.1", "known_error": "In our tests on 28 metals, its plasma frequencies missed the measured ones by 13% in the median and were mostly too high, most of all in the magnets Fe and FeSn, at 1.7 and 2.6 times the measured."}, "notes": ["BoltzTraP2 interpolated the bands from 84 irreducible k-points. The sums over the Fermi surface are at 300 K, without spin–orbit coupling. The plasma frequency is Drude's, unscreened. All electrons are taken to have one mean free path λ, which isn't calculated. Correlations that make electrons heavier are left out."], "values": {"plasma_frequency_eV": 1.8, "rms_fermi_velocity_1e5_m_per_s": 1.76, "resistivity_times_mean_free_path_1e-16_ohm_m2": 32.1}, "structure": {"cell": {"a": 8.008}, "sites": [["Nb", "8c", 0.25, 0.25, 0.25], ["Ru", "2a", 0, 0, 0], ["Ru", "12d", 0.25, 0, 0.5], ["Ge", "12e", 0.3083, 0, 0]], "relaxed_in": "r²SCAN", "starting_structure": "a calculated one from the Alexandria database"}, "ground_state": {"method": "r²SCAN", "program": "dft", "energy_above_hull_meV_per_atom": 106, "magnetic_order": "none"}, "notes_on_the_results": {"notes": ["On their own k-mesh, these sums have 0.61 states per eV and atom at the Fermi level."]}, "run_times": {"this_property": ["r²SCAN single point with band energies (17 atoms, 6×6×6 k-mesh, bands at 20 k-points): 8 s on 4 vCPUs (AMD EPYC).", "r²SCAN single point with band energies, 4 runs (17 atoms, 6×6×6 k-mesh): from 5 s (bands at 47 k-points) to 49 s (bands at 320 k-points) on 16 vCPUs, summing to 84 s.", "BoltzTraP2, band interpolation and Boltzmann transport, 3 runs (17 atoms): from 4 s (11 bands, 84 irreducible k-points) to 5 s (13 bands, 47 irreducible k-points) on 4 vCPUs (AMD EPYC), summing to 14 s.", "Together these used 24 vCPU-minutes."]}}